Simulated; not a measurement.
{"material": "amorphous SiO₂/largely crystalline HfO₂ with an oxide layer of 75% Tm and 25% Po", "family": "dipole layers between amorphous silica and largely crystalline hafnia", "design": {"dopant": "Po", "codopant": "Tm", "share": 75}, "added_cations_1e14_per_cm2": {"Po": 1.81, "Tm": 5.44}, "method": "Learned potentials made this structure. NEP89 quenched the two films, and PET-MAD relaxed them, and then, with every mass set to 25 u, melted the middle of the stack at 5000 K, held it at 3200 K for 4.5 ps, cooled it to 1400 K in 9 ps and then to 100 K, and relaxed it. r²SCAN in our DFT code at 500 eV (PAW, Γ point, dipole correction) then relaxed it for up to 12 steps, towards 0.12 eV/Å. Atoms tagged 0 stayed where the potentials put them, and those tagged 2 moved as one body. The undoped stacks' and crystalline oxides' values were calculated beforehand in our DFT code, with the same PAW files. A threshold shift is the vacuum step of a blank, which is the same stack with a layer of HfO₂, less this stack's. The learned potential is poor for open 4f shells, so it melted Lu in place of Tm, and only the DFT relaxation tells the two apart. There Tm is trivalent, with its 4f electrons held in the core, so their levels are left out of the gap.", "check_against_measurements": "This method missed its check: for six elements, differences between mean shifts were 0.32 V off, where 0.25 was allowed and predicting no change gives 0.44. That supports a large change's direction, and not its size. The other quantities are unchecked. No measured shift was compared for Po. No measured shift was compared for Tm.", "limits": "There is no silicon channel, gate metal or fixed charge, and the layer was put at the interface by hand. The potentials have no explicit long-range electrostatics. PET-MAD's energies favour large dipoles more than r²SCAN's do, so it probably exaggerates differences between layers. The slab's free faces can set its gap. The melt's height is fixed by an assumed volume for each oxide, which the added thickness mostly repeats.", "note": "This is one small glass. Its step scatters from glass to glass by 0.6 to 1.2 V, depending on the layer, so only the mean of many is a prediction. A state's shares are as our DFT code divides it among the atoms, and another division would give other shares.", "caution": "Some of these results are doubtful; see the notes after them.", "zero_of_the_shifts": "The blank only adds HfO₂ to HfO₂, which should shift nothing, yet its vacuum step lies 0.26 ± 0.05 V from that of the stack with no layer, for an unknown cause. So the zero of these shifts is unsure by about that much, and those from the blank were mostly more negative than the measured ones.", "threshold_shift_of_all_cells_V": {"mean": -0.529, "standard_error": 0.073, "cells": 125, "mean_from_the_stack_with_no_layer": -0.262}, "r2SCAN": {"vacuum_step_hafnia_less_silica_eV": -0.308, "slab_gap_eV": 2.725, "highest_filled_state_shares": {"O": 0.94, "Si": 0.0, "Hf": 0.03, "Tm": 0.02, "Po": 0.0}, "lowest_empty_state_shares": {"O": 0.46, "Si": 0.02, "Hf": 0.01, "Tm": 0.02, "Po": 0.49}, "threshold_shift_V": -0.657, "largest_force_left_eV_per_angstrom": 0.041, "dopants": {"Po": {"effective_coordination_number": 3.29, "oxygen_bond_angstrom": 2.019, "share_of_its_oxygens_on_Si": 0.43, "share_of_its_oxygens_on_Hf": 0.14}, "Tm": {"effective_coordination_number": 5.81, "oxygen_bond_angstrom": 2.242, "share_of_its_oxygens_on_Si": 0.43, "share_of_its_oxygens_on_Hf": 0.57}}, "Si_O_Si_bridges": 41, "oxygens_on_one_Si": 14, "O_O_bonds": 0}, "HSE06_on_that_structure": {"vacuum_step_hafnia_less_silica_eV": -0.406, "slab_gap_eV": 3.678}, "structure_from_the_learned_potentials": {"cell_angstrom": [10.5, 10.5, 29.0], "elements": "O Si Si Si O O O Si O O O O O O O Si O O Si Si O O Si O O Si O O Si O Si O Si O Si O O O Si O O O O O Si Si O O O Si O O O O Si O O Si O O O O O Si O Si O Si Si Si O O O O Hf O O O Hf Hf O Hf O Hf Hf O O Hf O O O O Hf O O O O Hf Hf O O O Hf O O Hf O O O O Hf O Hf Hf O O Hf Hf Hf O O O O O O O O O Hf O O Hf Hf Hf Hf O O O O Hf O O O O O Tm O O O Po O O O O O O Tm Po O O Tm Tm Tm Tm O", "tags": "000101011001010100111011011100010111100000010000100101010111101011000101121212111112222212121112122222221121222112121211212212111121221211222111111111111111111111111", "positions_angstrom": [[7.743, 0.365, 5.423], [9.655, 6.299, 8.042], [7.18, 1.645, 6.298], [9.302, 7.106, 11.123], [1.966, 5.513, 5.625], [2.809, 3.89, 9.564], [10.245, 7.582, 7.257], [2.165, 8.838, 10.026], [1.618, 7.321, 10.098], [6.762, 8.245, 5.229], [7.498, 1.3, 7.876], [9.626, 0.696, 10.371], [8.402, 5.485, 7.391], [4.448, 5.514, 15.577], [0.429, 5.288, 7.964], [3.767, 6.647, 16.593], [3.124, 0.401, 6.65], [3.268, 7.054, 7.388], [1.589, 6.3, 11.416], [2.336, 3.411, 11.03], [10.344, 8.463, 15.357], [9.973, 4.476, 5.672], [4.337, 7.273, 10.939], [4.907, 9.676, 14.042], [5.882, 6.712, 7.216], [10.076, 4.404, 14.419], [7.982, 0.132, 12.508], [7.257, 10.174, 9.998], [1.796, 0.036, 7.52], [5.55, 1.588, 6.099], [4.544, 6.226, 7.974], [3.182, 6.505, 11.908], [3.195, 3.532, 8.066], [9.331, 6.654, 9.571], [7.45, 5.669, 13.11], [3.586, 2.971, 11.949], [8.07, 6.301, 11.774], [1.057, 1.199, 8.414], [6.973, 10.341, 8.425], [4.412, 6.795, 5.089], [4.245, 4.676, 7.592], [9.366, 8.758, 5.238], [4.045, 2.17, 8.175], [5.513, 7.54, 11.938], [7.913, 9.271, 5.818], [8.308, 4.665, 5.994], [7.144, 5.593, 5.19], [2.264, 9.379, 8.565], [1.407, 10.088, 10.767], [2.872, 6.86, 5.81], [5.365, 10.351, 8.067], [4.647, 6.489, 9.57], [7.734, 9.245, 7.467], [3.672, 8.768, 10.643], [6.051, 6.814, 5.604], [1.301, 2.163, 10.885], [7.751, 3.126, 5.968], [8.52, 10.186, 11.049], [6.745, 4.165, 16.393], [2.662, 8.565, 13.49], [0.376, 3.308, 13.593], [1.903, 3.441, 7.054], [0.146, 6.771, 11.999], [0.908, 4.65, 6.531], [1.455, 4.711, 11.435], [8.07, 0.803, 14.033], [0.64, 10.018, 6.548], [0.274, 8.526, 6.057], [4.538, 0.976, 7.217], [0.697, 0.943, 10.048], [1.712, 7.989, 5.419], [7.291, 0.08, 15.267], [9.008, 4.178, 19.254], [2.146, 5.786, 22.089], [10.187, 2.365, 19.61], [10.119, 2.29, 21.883], [2.131, 0.613, 14.165], [2.147, 9.286, 22.092], [5.149, 2.33, 19.668], [5.133, 5.691, 19.686], [7.446, 2.29, 13.758], [0.164, 6.806, 16.456], [2.317, 7.231, 16.176], [3.613, 9.285, 23.49], [6.277, 0.542, 22.388], [7.392, 2.293, 22.09], [4.865, 5.791, 21.906], [6.277, 7.54, 22.388], [0.428, 5.689, 14.836], [4.908, 0.539, 23.862], [3.73, 6.028, 18.102], [7.723, 4.042, 23.906], [10.192, 9.018, 19.692], [6.213, 4.063, 20.238], [0.873, 4.081, 20.246], [7.39, 9.291, 22.093], [3.791, 4.0, 19.618], [3.613, 2.284, 23.49], [8.87, 2.29, 23.47], [10.162, 7.54, 23.837], [7.721, 0.543, 23.905], [10.118, 5.789, 21.883], [3.612, 5.785, 23.488], [4.864, 9.29, 21.907], [0.836, 7.42, 20.331], [2.154, 0.391, 18.229], [2.465, 7.534, 23.906], [8.534, 9.773, 18.846], [2.465, 4.035, 23.906], [4.908, 7.536, 23.863], [1.033, 0.535, 22.371], [0.833, 5.621, 18.107], [2.221, 4.19, 18.418], [1.033, 4.035, 22.368], [3.582, 1.04, 19.555], [2.464, 0.535, 23.911], [8.486, 3.783, 17.306], [8.87, 5.789, 23.47], [10.121, 5.832, 19.775], [5.703, 7.661, 20.278], [10.163, 4.037, 23.839], [8.766, 7.345, 19.824], [10.16, 0.54, 23.838], [4.908, 4.039, 23.864], [6.455, 6.266, 18.316], [4.866, 2.292, 21.907], [6.002, 0.599, 20.328], [5.596, 9.427, 18.319], [4.46, 9.643, 19.892], [2.701, 9.195, 19.125], [2.147, 2.284, 22.092], [4.816, 3.455, 16.145], [1.032, 7.536, 22.368], [8.868, 9.289, 23.47], [7.207, 8.223, 18.786], [7.392, 5.79, 22.091], [5.346, 2.283, 17.68], [8.908, 5.827, 16.905], [7.723, 7.54, 23.905], [6.277, 4.041, 22.389], [10.118, 9.29, 21.883], [0.754, 0.306, 16.692], [0.544, 0.442, 19.996], [9.017, 1.966, 18.043], [9.826, 3.519, 15.851], [5.456, 9.907, 16.24], [9.118, 8.704, 11.161], [3.373, 10.417, 16.691], [4.786, 2.485, 14.41], [5.72, 2.722, 12.66], [2.888, 3.529, 16.664], [4.858, 7.803, 16.117], [7.538, 8.348, 16.81], [9.571, 0.772, 14.619], [6.762, 6.734, 14.112], [6.15, 4.692, 12.719], [9.203, 9.882, 16.572], [3.399, 10.326, 12.827], [0.097, 8.417, 17.859], [1.289, 2.383, 18.401], [0.736, 1.938, 15.134], [6.914, 6.378, 16.215], [1.823, 9.292, 15.47], [4.655, 7.366, 13.834], [8.594, 4.872, 13.903]]}, "structure_after_r2SCAN": {"cell_angstrom": [10.5, 10.5, 29.0], "elements": "O Si Si Si O O O Si O O O O O O O Si O O Si Si O O Si O O Si O O Si O Si O Si O Si O O O Si O O O O O Si Si O O O Si O O O O Si O O Si O O O O O Si O Si O Si Si Si O O O O Hf O O O Hf Hf O Hf O Hf Hf O O Hf O O O O Hf O O O O Hf Hf O O O Hf O O Hf O O O O Hf O Hf Hf O O Hf Hf Hf O O O O O O O O O Hf O O Hf Hf Hf Hf O O O O Hf O O O O O Tm O O O Po O O O O O O Tm Po O O Tm Tm Tm Tm O", "tags": "000101011001010100111011011100010111100000010000100101010111101011000101121212111112222212121112122222221121222112121211212212111121221211222111111111111111111111111", "positions_angstrom": [[7.743, 0.365, 5.423], [9.655, 6.299, 8.042], [7.18, 1.645, 6.298], [9.254, 7.198, 11.1], [1.966, 5.513, 5.625], [2.801, 3.895, 9.553], [10.245, 7.582, 7.257], [2.114, 8.895, 10.042], [1.526, 7.396, 10.087], [6.762, 8.245, 5.229], [7.498, 1.3, 7.876], [9.58, 0.789, 10.314], [8.402, 5.485, 7.391], [4.276, 5.794, 15.543], [0.429, 5.288, 7.964], [3.636, 6.935, 16.583], [3.124, 0.401, 6.65], [3.268, 7.054, 7.388], [1.501, 6.376, 11.397], [2.263, 3.489, 11.023], [10.208, 8.777, 15.373], [9.973, 4.476, 5.672], [4.265, 7.319, 10.935], [4.805, 9.905, 14.025], [5.882, 6.712, 7.216], [9.972, 4.701, 14.418], [8.052, 0.218, 12.508], [7.234, 10.211, 10.002], [1.796, 0.036, 7.52], [5.55, 1.588, 6.099], [4.544, 6.226, 7.974], [3.08, 6.587, 11.904], [3.195, 3.532, 8.066], [9.311, 6.657, 9.566], [7.325, 5.911, 13.104], [3.473, 3.089, 11.994], [7.961, 6.518, 11.756], [1.057, 1.199, 8.414], [6.973, 10.341, 8.425], [4.412, 6.795, 5.089], [4.245, 4.676, 7.592], [9.366, 8.758, 5.238], [4.045, 2.17, 8.175], [5.419, 7.599, 11.946], [7.913, 9.271, 5.818], [8.308, 4.665, 5.994], [7.144, 5.593, 5.19], [2.264, 9.379, 8.565], [1.361, 10.158, 10.748], [2.872, 6.86, 5.81], [5.365, 10.351, 8.067], [4.605, 6.513, 9.571], [7.734, 9.245, 7.467], [3.616, 8.811, 10.637], [6.051, 6.814, 5.604], [1.241, 2.231, 10.863], [7.751, 3.126, 5.968], [8.516, 10.268, 11.036], [6.619, 4.478, 16.378], [2.547, 8.809, 13.426], [0.332, 3.633, 13.615], [1.903, 3.441, 7.054], [0.069, 6.838, 12.005], [0.908, 4.65, 6.531], [1.358, 4.798, 11.314], [8.081, 1.022, 13.978], [0.64, 10.018, 6.548], [0.274, 8.526, 6.057], [4.538, 0.976, 7.217], [0.659, 1.002, 10.035], [1.712, 7.989, 5.419], [7.245, 0.362, 15.211], [8.895, 4.465, 19.218], [1.975, 6.09, 22.094], [10.049, 2.651, 19.593], [9.948, 2.595, 21.887], [2.068, 0.895, 14.127], [1.976, 9.59, 22.097], [5.008, 2.635, 19.686], [4.996, 5.994, 19.69], [7.448, 2.474, 13.571], [0.035, 7.12, 16.476], [2.196, 7.538, 16.165], [3.442, 9.589, 23.494], [6.106, 0.846, 22.392], [7.221, 2.597, 22.095], [4.694, 6.095, 21.91], [6.106, 7.844, 22.392], [0.289, 6.004, 14.848], [4.737, 0.843, 23.867], [3.605, 6.3, 18.078], [7.552, 4.346, 23.911], [10.055, 9.321, 19.704], [6.07, 4.372, 20.234], [0.736, 4.379, 20.238], [7.219, 9.596, 22.097], [3.645, 4.302, 19.628], [3.442, 2.589, 23.494], [8.698, 2.594, 23.475], [9.991, 7.844, 23.842], [7.55, 0.847, 23.91], [9.947, 6.093, 21.887], [3.441, 6.089, 23.492], [4.693, 9.595, 21.911], [0.692, 7.713, 20.33], [2.046, 0.677, 18.207], [2.294, 7.839, 23.91], [8.394, 10.087, 18.873], [2.294, 4.339, 23.91], [4.737, 7.841, 23.867], [0.862, 0.839, 22.375], [0.718, 5.932, 18.11], [2.079, 4.48, 18.432], [0.862, 4.339, 22.372], [3.451, 1.354, 19.516], [2.293, 0.839, 23.915], [8.364, 4.073, 17.288], [8.698, 6.093, 23.474], [9.981, 6.135, 19.78], [5.558, 7.976, 20.279], [9.992, 4.341, 23.843], [8.628, 7.645, 19.822], [9.989, 0.844, 23.843], [4.737, 4.343, 23.868], [6.316, 6.576, 18.328], [4.694, 2.596, 21.911], [5.854, 0.901, 20.327], [5.446, 9.73, 18.316], [4.319, 9.947, 19.894], [2.55, 9.502, 19.14], [1.976, 2.588, 22.096], [4.694, 3.757, 16.157], [0.861, 7.84, 22.372], [8.698, 9.594, 23.475], [7.066, 8.547, 18.811], [7.221, 6.095, 22.095], [5.228, 2.61, 17.692], [8.792, 6.127, 16.921], [7.552, 7.844, 23.909], [6.106, 4.345, 22.393], [9.947, 9.594, 21.887], [0.653, 0.596, 16.675], [0.404, 0.747, 19.997], [8.89, 2.241, 18.004], [9.716, 3.816, 15.842], [5.38, 10.172, 16.221], [9.158, 8.801, 11.059], [3.264, 10.677, 16.67], [4.787, 2.733, 14.459], [5.657, 2.942, 12.682], [2.746, 3.784, 16.659], [4.749, 8.069, 16.116], [7.385, 8.691, 16.828], [9.558, 1.081, 14.61], [6.641, 6.968, 14.114], [6.059, 4.897, 12.708], [9.082, 10.23, 16.592], [3.313, 10.557, 12.833], [-0.051, 8.728, 17.864], [1.142, 2.678, 18.378], [0.729, 2.285, 15.189], [6.811, 6.702, 16.238], [1.691, 9.586, 15.42], [4.51, 7.569, 13.838], [8.486, 5.113, 13.876]]}, "notes_on_the_results": {"known_limit": "Where our DFT code holds a lanthanide's 4f shell in the core, it uses pslibrary's PAW files with an added f projector. That projector was set by agreement with VASP, so a repeat in VASP isn't wholly independent. "}, "run_times": ["melt and quench of 2 cells with the learned potential PET-MAD, 64 runs (165 atoms): 2,279 to 7,648 s each on 4 vCPUs (AMD EPYC, Intel Xeon).", "r²SCAN relaxation in our DFT code, 127 runs (165 atoms): 363 to 1,879 s each on 16 vCPUs (AMD EPYC, Intel Xeon).", "HSE06 single point in our DFT code, 4 runs (165 atoms): 775 to 1,304 s each on 16 vCPUs (AMD EPYC, Intel Xeon)."]}